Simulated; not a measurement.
{"formula": "Ba2AgSb", "space_group": "Fm-3m", "property": "effective masses", "method": {"name": "r²SCAN+rVV10 without spin–orbit coupling or phonons, as the bare bands' conductivity masses, averaged over each edge's carriers at 300 K", "program": "The DFT code and BoltzTraP2 26.3.1", "known_error": "In our tests against HSE06 with spin–orbit coupling, r²SCAN's mean masses were 8% off for the electrons of 12 semiconductors and 13% off for the holes of nine, which were mostly too light."}, "notes": ["The distance to the next band is the least at one k-point, among the states within 0.1 eV of the edge.", "Coordinates of k are in the reciprocal axes of the conventional cell."], "caution": "The crystal's structure or ground state is in some doubt; see the notes after the results.", "structure": {"cell": {"a": 8.259}, "sites": [["Ba", "8c", 0.25, 0.25, 0.25], ["Ag", "4a", 0, 0, 0], ["Sb", "4b", 0.5, 0.5, 0.5]], "relaxed_in": "r²SCAN+rVV10", "starting_structure": "a calculated one from the Alexandria database"}, "values": {"electron_mass_mₑ": 0.2, "electron_density_of_states_mass_mₑ": 0.99, "effective_density_of_conduction_states_at_300_K_per_cm3": 2.5e+19, "conduction_bottom_at": "near k = (0.42, 0, 0)", "distance_to_the_next_conduction_band_eV": 0.47, "hole_mass_mₑ": 0.24, "hole_density_of_states_mass_mₑ": 1.1, "effective_density_of_valence_states_at_300_K_per_cm3": 3e+19, "valence_top_at": "near k = (0.36, 0.36, 0.36)", "distance_to_the_next_valence_band_eV": 1.33}, "ground_state": {"method": "r²SCAN+rVV10", "program": "dft", "energy_above_hull_meV_per_atom": 48, "magnetic_order": "none"}, "notes_on_the_results": {"notes": ["The remaining notes are on the crystal's structure and ground state.", "In r²SCAN+rVV10, a gap as narrow as this crystal's is often half the real one, or less."]}, "run_times": {"this_property": ["r²SCAN+rVV10 single point with band energies, 4 runs (4 atoms, 6×6×6 k-mesh): from 6 s (bands at 20 k-points) to 10 s (bands at 259 k-points) on 4 vCPUs (AMD EPYC), summing to 36 s.", "r²SCAN+rVV10 single point with band energies, 2 runs (4 atoms, 6×6×6 k-mesh, bands at 320 k-points): 10 to 11 s each on 16 vCPUs.", "BoltzTraP2, band interpolation and Boltzmann transport (4 atoms, 3 bands, 495 irreducible k-points): 12 s on 4 vCPUs (Intel Xeon).", "Together these used 8.8 vCPU-minutes."]}}